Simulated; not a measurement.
{"material": "Ti₂N on InAlAs₂(110)", "family": "metallic compounds on III–V and II–VI semiconductors", "design": {"semiconductor": "InAlAs2", "face": "(110)", "contact": "Ti2N"}, "name": "Ti₂N on InAlAs₂(110)", "semiconductor": "InAlAs2", "semiconductor_face": "(110)", "contact": "Ti2N", "contact_structure": "relaxed from COD 1100031", "contact_space_group": "P4_2/mnm", "spin": "none, so any magnetic order is left out", "terminating_element": null, "segregated_element": null, "method": "Periodic cells of alternating semiconductor and contact, each with two interfaces and its own orientation of the contact, which takes the strain. The learned potential PET-MAD chose each cell's endings and arrangement. Our DFT code then relaxed all but the semiconductor's middle in r²SCAN (PAW, 480 eV). A barrier joins r²SCAN's Fermi level to the bulk's HSE06 band edges through the electrostatic potential in that middle, with spin–orbit coupling in the valence edge. It and the interface energy are means of the cell's two interfaces. The interface energy is against the bulk semiconductor and the strained contact, whose strain energy is the learned potential's, at the chemical potentials given, which are in the middle of any range that is left free, and against the pure element for any added atoms. That with no reservoir has each cell at the potentials that favour it least, of those that the two crystals allow with the difference between the two mixed elements held as given. A relaxation has settled once its forces are under 0.12 eV/Å and the next step promises under 0.03 eV, or once they are under 0.35 eV/Å and two steps have gained under 0.03 eV.", "check_against_measurements": {"summary": "This method failed its comparison with measurements on such contacts. Against 47 published barriers of cleanly laid contacts on III–V crystals, nearly all pure metals and two on an antimony-covered face, it was 0.30 eV off (root mean square), and 0.19 eV too low on average. The difference between two contacts on one crystal was 0.22 eV off, which is worse than the 0.17 eV of predicting none, though the difference between two semiconductors under one metal did beat that. These compounds, the ordered alloys and interface energies are unchecked. So these values are this method's, and aren't known to be a real contact's.", "properties": {}}, "notes": ["arsenic's chemical potential is against its layers as r²SCAN relaxed them, which lie much further apart than in grey arsenic", "every interface is clean and at 0 K; the search lets the outer 3 to 4 Å of each crystal mix, which for a reactive metal can take up most or all of the contact, as that may be only 11 Å thick", "the search is short and can miss the lowest arrangement, and the barriers have no image lowering or band bending", "the k-mesh is shifted to leave out the zone's centre, so states at a band's very edge aren't sampled; a negative barrier means that the Fermi level lies in the band, and its size is rough", "VASP supplied the band edges' small steps from the k-mesh to the true extrema, and the spin–orbit shift", "the two mixed elements' chemical potentials differ as the energies of formation of InAs and AlAs do, or as nearly as the contact allows", "InAlAs₂ is an ordered crystal, which stands for the alloy with equal parts"], "caution": "Some of these results are doubtful; see the notes after them.", "electron_barrier_eV": 0.43, "hole_barrier_eV": 0.93, "hse06_band_gap_eV": 1.36, "interface_energy_J_per_m2": 1.24, "interface_energy_with_no_reservoir_J_per_m2": 1.89, "values_are": "means over the cells", "cells_without_a_result": 0, "barrier_standard_error_eV": 0.13, "barrier_standard_error_is": "from these cells' scatter", "chemical_potentials_against_the_elements_eV": {"In": -0.37, "Al": -0.85, "As": -0.37, "Ti": -1.1, "N": -2.2}, "cells": [{"contact_face": "(111)", "contact_strains_percent": [6.1, -4.4], "area_angstrom2": 98.1, "formula": "Al24As53In23N33Ti72", "electron_barrier_eV": 0.56, "hole_barrier_eV": 0.8, "interface_energy_J_per_m2": 1.25, "rough_electron_barriers_at_the_semiconductors_upper_and_lower_faces_from_the_field_in_its_middle_eV": [0.65, 0.46], "depth_of_the_deepest_atom_whose_bonding_differs_from_the_bulks_angstrom": 3.9, "k_mesh": [4, 2, 1], "largest_force_eV_per_angstrom": 0.111, "relaxation_settled": true, "thickest_mixed_layer_angstrom": 0.0, "contact_atoms": 105, "contact_atoms_over_3.6_angstrom_from_the_semiconductors": 68, "structure_from_the_learned_potential": {"lattice_angstrom": [[4.156, 5.901, 0.0], [-12.467, 5.901, 0.0], [-3.482, -1.665, 39.269]], "species": ["Ti", "Ti", "Ti", "Ti", "Ti", "Ti", "N", "N", "N", "Ti", "Ti", "Ti", "Ti", "Ti", "Ti", "N", "N", "N", "Ti", "Ti", "Ti", "Ti", "Ti", "N", "Ti", "N", "N", "Ti", "Ti", "Ti", "Ti", "Ti", "Ti", "As", "As", "As", "As", "As", "In", "In", "In", "Al", "Al", "As", "As", "Al", "As", "As", "Al", "As", "As", "As", "In", "In", "In", "In", "As", "Al", "Al", "Al", "Al", "As", "As", "As", "As", "As", "As", "As", "As", "In", "In", "In", "In", "Al", "As", "Al", "As", "Al", "As", "Al", "As", "As", "As", "As", "As", "In", "In", "In", "In", "Al", "As", "Al", "As", "Al", "As", "Al", "As", "As", "As", "As", "As", "In", "In", "In", "In", "Al", "As", "Al", "As", "Al", "As", "Al", "As", "As", "As", "As", "As", "In", "In", "In", "In", "Al", "Al", "Al", "Al", "As", "As", "As", "As", "As", "As", "As", "As", "Ti", "Ti", "Ti", "Ti", "Ti", "Ti", "N", "N", "Ti", "N", "Ti", "Ti", "Ti", "Ti", "Ti", "N", "N", "N", "Ti", "Ti", "Ti", "Ti", "Ti", "Ti", "N", "N", "N", "Ti", "Ti", "Ti", "Ti", "Ti", "Ti", "N", "N", "N", "Ti", "Ti", "Ti", "Ti", "Ti", "Ti", "N", "N", "N", "Ti", "Ti", "Ti", "Ti", "Ti", "Ti", "N", "N", "N", "Ti", "Ti", "Ti", "Ti", "Ti", "Ti", "N", "N", "N", "Ti", "Ti", "Ti", "Ti", "Ti", "Ti", "N", "N", "N"], "cartesian_positions_angstrom": [[-7.891, 6.112, -18.168], [-2.384, 6.089, -18.162], [-1.627, 3.197, -18.137], [-8.567, 9.152, -18.117], [3.183, 6.112, -18.141], [-2.996, 9.022, -18.13], [1.468, 7.188, -17.977], [-9.604, 7.213, -17.964], [-4.097, 7.155, -17.956], [0.364, 5.305, -17.832], [-4.413, 2.362, -17.844], [-5.166, 5.27, -17.822], [1.123, 2.403, -17.789], [-5.837, 8.219, -17.786], [-10.676, 5.301, -17.72], [-6.922, 4.817, -16.836], [-1.419, 4.846, -16.798], [-8.336, 10.766, -16.771], [-4.524, 10.0, -16.064], [-9.424, 7.451, -15.981], [1.565, 7.265, -15.957], [-3.184, 4.198, -15.889], [-3.986, 7.19, -15.848], [-4.267, 2.426, -15.813], [2.352, 4.323, -15.744], [-5.669, 8.272, -15.733], [1.299, 2.481, -15.718], [-1.142, 6.562, -15.598], [-0.379, 3.561, -15.598], [-6.663, 6.47, -15.547], [-5.905, 3.54, -15.534], [-7.32, 9.432, -15.515], [0.264, 0.662, -15.483], [-10.061, 5.491, -14.654], [-4.684, 5.314, -14.066], [0.488, 5.386, -14.03], [-2.64, 7.911, -13.76], [-8.762, 10.718, -13.573], [-1.659, 2.524, -13.503], [-7.506, 4.581, -13.278], [-8.324, 8.008, -13.251], [-4.378, 5.892, -11.595], [0.126, 5.892, -11.593], [-2.128, 7.003, -11.549], [-10.204, 7.181, -11.487], [-8.252, 11.865, -11.432], [-6.349, 7.398, -11.414], [-2.023, 1.413, -11.251], [-8.204, 5.792, -10.999], [-4.246, 4.561, -9.465], [0.066, 4.587, -9.451], [-8.299, 10.515, -9.361], [-10.336, 8.842, -9.439], [-2.054, 8.713, -9.436], [-6.276, 8.878, -9.292], [-2.075, 3.106, -9.273], [-8.265, 4.394, -9.077], [-4.19, 5.872, -7.307], [0.035, 5.887, -7.299], [-8.307, 11.837, -7.262], [-8.314, 5.926, -7.187], [-10.382, 7.281, -7.307], [-2.068, 7.182, -7.3], [-2.076, 1.385, -7.284], [-6.244, 7.239, -7.256], [-8.311, 4.554, -5.194], [-4.156, 4.554, -5.194], [-8.311, 10.455, -5.194], [0.0, 4.554, -5.194], [-6.233, 8.852, -5.194], [-6.233, 2.951, -5.194], [2.078, 2.951, -5.194], [-2.078, 2.951, -5.194], [-8.311, 5.901, -3.117], [-6.233, 7.249, -3.117], [-4.156, 5.901, -3.117], [-2.078, 7.249, -3.117], [4.156, 5.901, -3.117], [-10.389, 7.249, -3.117], [0.0, 5.901, -3.117], [-2.078, 1.348, -3.117], [-8.311, 4.554, -1.039], [-4.156, 4.554, -1.039], [-8.311, 10.455, -1.039], [0.0, 4.554, -1.039], [-6.233, 8.852, -1.039], [-6.233, 2.951, -1.039], [2.078, 2.951, -1.039], [-2.078, 2.951, -1.039], [-8.311, 5.901, 1.039], [-6.233, 7.249, 1.039], [-4.156, 5.901, 1.039], [-2.078, 7.249, 1.039], [4.156, 5.901, 1.039], [-10.389, 7.249, 1.039], [0.0, 5.901, 1.039], [-2.078, 1.348, 1.039], [-8.311, 4.554, 3.117], [-4.156, 4.554, 3.117], [-8.311, 10.455, 3.117], [0.0, 4.554, 3.117], [-6.233, 8.852, 3.117], [-6.233, 2.951, 3.117], [2.078, 2.951, 3.117], [-2.078, 2.951, 3.117], [-8.311, 5.901, 5.194], [-6.233, 7.249, 5.194], [-4.156, 5.901, 5.194], [-2.078, 7.249, 5.194], [4.156, 5.901, 5.194], [-10.389, 7.249, 5.194], [0.0, 5.901, 5.194], [-2.078, 1.348, 5.194], [0.046, 4.489, 7.098], [-8.349, 10.288, 7.193], [-4.18, 4.593, 7.21], [-8.286, 4.506, 7.287], [-2.093, 2.986, 7.287], [-2.027, 8.793, 7.347], [-6.208, 8.77, 7.392], [-10.461, 8.639, 7.522], [0.131, 6.052, 8.949], [-8.569, 11.655, 9.166], [-4.03, 5.857, 9.314], [-8.291, 5.742, 9.401], [-2.058, 1.54, 9.469], [-1.954, 7.233, 9.525], [-6.164, 7.253, 9.791], [-10.537, 6.766, 10.01], [0.25, 4.206, 10.446], [-4.09, 3.748, 10.582], [-9.029, 9.83, 10.846], [-3.797, 9.716, 11.0], [-1.752, 8.599, 11.963], [-1.092, 5.753, 12.036], [-6.568, 5.747, 12.014], [-7.936, 11.741, 12.072], [-7.211, 8.653, 12.074], [-0.412, 2.766, 12.206], [-8.222, 6.908, 12.328], [-2.801, 6.777, 12.352], [-3.052, 1.992, 12.375], [2.832, 6.817, 12.37], [1.69, 5.057, 12.455], [-9.99, 7.948, 12.398], [-4.519, 7.767, 12.45], [-9.387, 5.194, 12.497], [-3.85, 5.022, 12.635], [-6.982, 10.391, 13.322], [-0.11, 4.474, 13.414], [-5.656, 4.425, 13.37], [-7.441, 4.019, 14.284], [-8.122, 6.966, 14.341], [-1.245, 1.029, 14.373], [-2.614, 6.931, 14.36], [-8.758, 9.917, 14.328], [-1.873, 3.972, 14.367], [-2.971, 2.098, 14.481], [-4.35, 8.016, 14.471], [-9.85, 8.038, 14.482], [0.127, 6.114, 14.665], [-10.933, 6.15, 14.663], [0.904, 3.201, 14.707], [-6.054, 9.105, 14.692], [-4.696, 3.138, 14.702], [-5.423, 6.109, 14.696], [-7.188, 5.599, 15.644], [-8.545, 11.521, 15.651], [-1.63, 5.605, 15.66], [-2.779, 2.155, 16.559], [-4.156, 8.064, 16.535], [-9.683, 8.077, 16.557], [-3.434, 5.134, 16.582], [-8.969, 5.153, 16.594], [2.131, 5.147, 16.605], [-4.501, 3.235, 16.759], [-5.875, 9.149, 16.756], [1.066, 3.254, 16.774], [-1.398, 7.234, 16.957], [-6.939, 7.246, 16.958], [0.002, 1.354, 16.958], [-6.227, 4.298, 16.979], [-7.593, 10.223, 16.99], [-0.66, 4.317, 16.998], [-8.721, 6.772, 17.91], [2.371, 6.771, 17.906], [-3.186, 6.755, 17.89], [-4.315, 3.311, 18.812], [-5.694, 9.207, 18.809], [1.246, 3.325, 18.837], [-4.971, 6.271, 18.84], [-10.503, 6.297, 18.865], [0.588, 6.289, 18.863], [-6.041, 4.378, 19.03], [-7.409, 10.292, 19.045], [-0.477, 4.393, 19.049], [-2.943, 8.38, 19.186], [-8.475, 8.384, 19.238], [-1.548, 2.499, 19.201], [-7.756, 5.456, 19.252], [3.334, 5.471, 19.269], [-2.2, 5.461, 19.245], [-10.261, 7.935, 20.189], [-3.337, 2.023, 20.147], [-4.726, 7.905, 20.133]]}, "structure_relaxed_in_r2scan": {"lattice_angstrom": [[4.156, 5.901, 0.0], [-12.467, 5.901, 0.0], [-3.344, -1.404, 39.329]], "species": ["Ti", "Ti", "Ti", "Ti", "Ti", "Ti", "N", "N", "N", "Ti", "Ti", "Ti", "Ti", "Ti", "Ti", "N", "N", "N", "Ti", "Ti", "Ti", "Ti", "Ti", "N", "Ti", "N", "N", "Ti", "Ti", "Ti", "Ti", "Ti", "Ti", "As", "As", "As", "As", "As", "In", "In", "In", "Al", "Al", "As", "As", "Al", "As", "As", "Al", "As", "As", "As", "In", "In", "In", "In", "As", "Al", "Al", "Al", "Al", "As", "As", "As", "As", "As", "As", "As", "As", "In", "In", "In", "In", "Al", "As", "Al", "As", "Al", "As", "Al", "As", "As", "As", "As", "As", "In", "In", "In", "In", "Al", "As", "Al", "As", "Al", "As", "Al", "As", "As", "As", "As", "As", "In", "In", "In", "In", "Al", "As", "Al", "As", "Al", "As", "Al", "As", "As", "As", "As", "As", "In", "In", "In", "In", "Al", "Al", "Al", "Al", "As", "As", "As", "As", "As", "As", "As", "As", "Ti", "Ti", "Ti", "Ti", "Ti", "Ti", "N", "N", "Ti", "N", "Ti", "Ti", "Ti", "Ti", "Ti", "N", "N", "N", "Ti", "Ti", "Ti", "Ti", "Ti", "Ti", "N", "N", "N", "Ti", "Ti", "Ti", "Ti", "Ti", "Ti", "N", "N", "N", "Ti", "Ti", "Ti", "Ti", "Ti", "Ti", "N", "N", "N", "Ti", "Ti", "Ti", "Ti", "Ti", "Ti", "N", "N", "N", "Ti", "Ti", "Ti", "Ti", "Ti", "Ti", "N", "N", "N", "Ti", "Ti", "Ti", "Ti", "Ti", "Ti", "N", "N", "N"], "cartesian_positions_angstrom": [[-8.029, 5.901, -18.18], [-2.513, 5.865, -18.182], [-1.644, 2.999, -18.09], [-8.588, 8.934, -18.11], [3.05, 5.874, -18.182], [-3.036, 8.853, -18.069], [1.392, 7.028, -18.002], [-9.686, 7.046, -17.991], [-4.169, 7.004, -17.975], [0.222, 5.214, -17.9], [-4.434, 2.288, -17.854], [-5.315, 5.181, -17.891], [1.118, 2.316, -17.836], [-5.858, 8.14, -17.802], [-10.826, 5.182, -17.849], [-7.019, 4.659, -16.842], [-1.49, 4.714, -16.801], [-8.393, 10.599, -16.81], [-4.6, 9.863, -15.941], [-9.534, 7.23, -15.983], [1.479, 7.069, -15.981], [-3.22, 4.048, -15.878], [-4.077, 7.025, -15.882], [-4.311, 2.32, -15.814], [2.348, 4.157, -15.764], [-5.741, 8.131, -15.73], [1.247, 2.38, -15.767], [-1.2, 6.472, -15.643], [-0.391, 3.509, -15.598], [-6.773, 6.358, -15.623], [-5.896, 3.508, -15.54], [-7.364, 9.296, -15.555], [0.185, 0.599, -15.643], [-10.159, 5.348, -14.411], [-4.652, 5.205, -14.034], [0.501, 5.29, -14.002], [-2.776, 7.904, -13.841], [-8.557, 10.746, -13.626], [-1.813, 2.479, -13.559], [-7.522, 4.57, -13.258], [-8.331, 7.917, -13.296], [-4.368, 5.915, -11.607], [0.12, 5.889, -11.601], [-2.136, 7.025, -11.576], [-10.186, 7.225, -11.454], [-8.212, 11.895, -11.421], [-6.339, 7.413, -11.424], [-2.011, 1.386, -11.259], [-8.187, 5.811, -10.993], [-4.243, 4.554, -9.478], [0.063, 4.592, -9.442], [-8.279, 10.527, -9.35], [-10.321, 8.871, -9.412], [-2.053, 8.704, -9.45], [-6.263, 8.883, -9.3], [-2.072, 3.097, -9.3], [-8.253, 4.392, -9.072], [-4.187, 5.864, -7.322], [0.03, 5.892, -7.302], [-8.302, 11.847, -7.262], [-8.303, 5.927, -7.193], [-10.373, 7.289, -7.296], [-2.073, 7.19, -7.3], [-2.075, 1.395, -7.288], [-6.235, 7.247, -7.255], [-8.311, 4.554, -5.194], [-4.156, 4.554, -5.194], [-8.311, 10.455, -5.194], [0.0, 4.554, -5.194], [-6.233, 8.852, -5.194], [-6.233, 2.951, -5.194], [2.078, 2.951, -5.194], [-2.078, 2.951, -5.194], [-8.311, 5.901, -3.117], [-6.233, 7.249, -3.117], [-4.156, 5.901, -3.117], [-2.078, 7.249, -3.117], [4.156, 5.901, -3.117], [-10.389, 7.249, -3.117], [0.0, 5.901, -3.117], [-2.078, 1.348, -3.117], [-8.311, 4.554, -1.039], [-4.156, 4.554, -1.039], [-8.311, 10.455, -1.039], [0.0, 4.554, -1.039], [-6.233, 8.852, -1.039], [-6.233, 2.951, -1.039], [2.078, 2.951, -1.039], [-2.078, 2.951, -1.039], [-8.311, 5.901, 1.039], [-6.233, 7.249, 1.039], [-4.156, 5.901, 1.039], [-2.078, 7.249, 1.039], [4.156, 5.901, 1.039], [-10.389, 7.249, 1.039], [0.0, 5.901, 1.039], [-2.078, 1.348, 1.039], [-8.311, 4.554, 3.117], [-4.156, 4.554, 3.117], [-8.311, 10.455, 3.117], [0.0, 4.554, 3.117], [-6.233, 8.852, 3.117], [-6.233, 2.951, 3.117], [2.078, 2.951, 3.117], [-2.078, 2.951, 3.117], [-8.311, 5.901, 5.194], [-6.233, 7.249, 5.194], [-4.156, 5.901, 5.194], [-2.078, 7.249, 5.194], [4.156, 5.901, 5.194], [-10.389, 7.249, 5.194], [0.0, 5.901, 5.194], [-2.078, 1.348, 5.194], [0.016, 4.447, 7.07], [-8.344, 10.309, 7.162], [-4.182, 4.59, 7.224], [-8.307, 4.501, 7.289], [-2.119, 2.946, 7.311], [-2.027, 8.785, 7.366], [-6.232, 8.757, 7.413], [-10.448, 8.666, 7.529], [0.104, 5.958, 8.966], [-8.587, 11.615, 9.182], [-4.066, 5.837, 9.359], [-8.307, 5.699, 9.442], [-2.104, 1.452, 9.464], [-1.957, 7.187, 9.523], [-6.214, 7.207, 9.788], [-10.582, 6.643, 10.172], [0.142, 4.046, 10.402], [-4.062, 3.695, 10.554], [-9.048, 9.675, 10.725], [-3.775, 9.619, 10.913], [-1.753, 8.512, 11.998], [-1.194, 5.547, 12.026], [-6.602, 5.639, 12.023], [-7.994, 11.522, 12.065], [-7.22, 8.566, 12.141], [-0.29, 2.612, 12.281], [-8.233, 6.812, 12.316], [-2.826, 6.719, 12.324], [-2.938, 2.026, 12.367], [2.837, 6.702, 12.361], [1.648, 4.976, 12.362], [-9.936, 7.903, 12.465], [-4.497, 7.774, 12.492], [-9.384, 5.095, 12.442], [-3.892, 4.983, 12.605], [-6.968, 10.308, 13.331], [-0.086, 4.402, 13.404], [-5.657, 4.358, 13.375], [-7.351, 3.898, 14.401], [-8.151, 6.815, 14.356], [-1.297, 0.876, 14.373], [-2.627, 6.809, 14.361], [-8.672, 9.781, 14.444], [-1.796, 3.874, 14.397], [-2.949, 2.039, 14.485], [-4.326, 7.95, 14.51], [-9.824, 7.963, 14.527], [0.086, 6.098, 14.589], [-10.964, 6.121, 14.614], [0.998, 3.229, 14.72], [-5.976, 9.108, 14.714], [-4.619, 3.138, 14.713], [-5.44, 6.086, 14.658], [-7.149, 5.576, 15.672], [-8.516, 11.502, 15.671], [-1.6, 5.573, 15.665], [-2.808, 2.067, 16.563], [-4.186, 7.976, 16.569], [-9.724, 7.973, 16.587], [-3.331, 5.083, 16.672], [-8.857, 5.083, 16.694], [2.233, 5.088, 16.703], [-4.466, 3.23, 16.771], [-5.84, 9.14, 16.786], [1.096, 3.248, 16.794], [-1.437, 7.289, 16.9], [-6.974, 7.297, 16.906], [-0.042, 1.411, 16.9], [-6.12, 4.38, 17.015], [-7.48, 10.32, 17.015], [-0.56, 4.407, 17.017], [-8.678, 6.79, 17.939], [2.409, 6.797, 17.925], [-3.146, 6.778, 17.921], [-4.339, 3.262, 18.844], [-5.721, 9.162, 18.849], [1.226, 3.293, 18.86], [-4.848, 6.265, 18.95], [-10.384, 6.282, 18.971], [0.702, 6.281, 18.952], [-5.987, 4.427, 19.075], [-7.36, 10.339, 19.085], [-0.432, 4.449, 19.07], [-2.965, 8.481, 19.156], [-8.499, 8.492, 19.187], [-1.567, 2.591, 19.158], [-7.636, 5.597, 19.288], [3.445, 5.602, 19.29], [-2.088, 5.609, 19.277], [-10.207, 7.992, 20.206], [-3.29, 2.095, 20.177], [-4.686, 7.977, 20.181]]}}, {"contact_face": "(111)", "contact_strains_percent": [4.2, -2.6], "area_angstrom2": 98.1, "formula": "Al24As50In25N33Ti72", "electron_barrier_eV": 0.3, "hole_barrier_eV": 1.06, "interface_energy_J_per_m2": 1.23, "rough_electron_barriers_at_the_semiconductors_upper_and_lower_faces_from_the_field_in_its_middle_eV": [0.46, 0.14], "k_mesh": [4, 2, 1], "largest_force_eV_per_angstrom": 0.103, "relaxation_settled": true, "thickest_mixed_layer_angstrom": 0.5, "contact_atoms": 105, "contact_atoms_over_3.6_angstrom_from_the_semiconductors": 66, "structure_from_the_learned_potential": {"lattice_angstrom": [[0.0, 5.901, 0.0], [-16.622, 0.0, 0.0], [-5.463, -2.486, 39.073]], "species": ["Ti", "Ti", "Ti", "Ti", "Ti", "Ti", "Ti", "N", "Ti", "N", "N", "Ti", "Ti", "Ti", "Ti", "N", "N", "N", "Ti", "Ti", "Ti", "N", "Ti", "N", "Al", "N", "Ti", "Ti", "Ti", "Ti", "Ti", "Ti", "Ti", "As", "As", "As", "As", "Al", "In", "As", "As", "Al", "Al", "In", "As", "As", "In", "In", "As", "As", "In", "Al", "Al", "Al", "Al", "As", "As", "As", "As", "As", "As", "As", "As", "In", "In", "In", "In", "Al", "As", "Al", "As", "Al", "As", "Al", "As", "As", "As", "As", "As", "In", "In", "In", "In", "Al", "As", "Al", "As", "Al", "As", "Al", "As", "As", "As", "As", "As", "In", "In", "In", "In", "Al", "As", "Al", "As", "Al", "As", "Al", "As", "As", "As", "As", "In", "In", "In", "As", "In", "Al", "As", "Al", "As", "As", "Al", "As", "Al", "In", "In", "In", "As", "As", "In", "Ti", "As", "As", "Ti", "Ti", "Ti", "Ti", "Ti", "Ti", "Ti", "N", "Ti", "Ti", "N", "N", "Ti", "Ti", "Ti", "N", "N", "N", "Ti", "Ti", "Ti", "N", "Ti", "N", "Ti", "Ti", "N", "Ti", "Ti", "Ti", "Ti", "Ti", "Ti", "N", "N", "N", "Ti", "Ti", "Ti", "Ti", "Ti", "Ti", "N", "N", "N", "Ti", "Ti", "Ti", "Ti", "Ti", "Ti", "N", "N", "N", "Ti", "Ti", "Ti", "Ti", "Ti", "Ti", "N", "N", "N", "Ti", "Ti", "Ti", "Ti", "Ti", "Ti", "N", "N", "N"], "cartesian_positions_angstrom": [[-6.329, 4.647, -16.42], [-0.869, 2.69, -16.38], [-11.873, 0.729, -16.354], [-1.225, 5.641, -16.28], [-14.526, 2.017, -16.259], [-8.955, 5.991, -16.245], [-6.746, 1.679, -16.243], [-5.117, 2.898, -16.24], [-3.515, 4.146, -16.227], [-16.233, 0.94, -16.183], [-10.657, 4.869, -16.155], [-12.347, 3.713, -16.106], [-15.006, 5.023, -16.071], [-3.83, 1.199, -16.103], [-9.434, 3.084, -16.07], [-7.236, 5.96, -15.06], [-1.842, 4.104, -15.045], [-12.871, 1.998, -14.99], [-5.318, 2.825, -14.182], [-16.223, 0.974, -14.124], [-10.406, 5.041, -14.11], [-3.897, 1.274, -14.107], [-7.818, 4.28, -14.073], [-15.084, 5.005, -14.048], [-0.138, 4.075, -14.073], [-9.405, 3.139, -14.023], [-13.438, 0.23, -14.015], [-5.476, 5.949, -13.961], [-11.133, 2.166, -13.863], [-14.194, 3.164, -13.815], [-2.501, 2.663, -13.783], [-8.264, 1.376, -13.778], [-2.469, 5.717, -13.766], [-12.249, 4.139, -12.732], [-4.092, 4.23, -12.582], [-14.573, 1.422, -11.832], [-6.348, 1.6, -11.848], [-8.246, 5.646, -11.588], [-0.276, 5.62, -11.531], [-10.245, 1.292, -11.57], [-2.175, 1.554, -11.476], [-12.381, 6.046, -11.258], [-4.25, 0.273, -11.121], [-14.492, 2.876, -9.506], [-8.272, 4.564, -9.388], [-12.468, 4.556, -9.301], [-6.229, 2.949, -9.453], [-10.353, 2.964, -9.453], [-16.579, 4.436, -9.255], [-4.21, 4.619, -9.221], [-2.132, 3.01, -9.259], [-8.321, 5.909, -7.272], [-16.595, 5.909, -7.251], [-12.456, 5.908, -7.233], [-4.19, 5.943, -7.18], [-14.526, 1.357, -7.341], [-10.385, 1.369, -7.332], [-6.257, 1.374, -7.329], [-2.082, 1.322, -7.269], [-12.467, 4.554, -5.194], [-8.311, 4.554, -5.194], [-4.156, 4.554, -5.194], [0.0, 4.554, -5.194], [-14.545, 2.951, -5.194], [-10.389, 2.951, -5.194], [-6.233, 2.951, -5.194], [-2.078, 2.951, -5.194], [-12.467, 0.0, -3.117], [-14.545, 1.348, -3.117], [-8.311, 0.0, -3.117], [-10.389, 1.348, -3.117], [-4.156, 0.0, -3.117], [-6.233, 1.348, -3.117], [0.0, 0.0, -3.117], [-2.078, 1.348, -3.117], [-12.467, 4.554, -1.039], [-8.311, 4.554, -1.039], [-4.156, 4.554, -1.039], [0.0, 4.554, -1.039], [-14.545, 2.951, -1.039], [-10.389, 2.951, -1.039], [-6.233, 2.951, -1.039], [-2.078, 2.951, -1.039], [-12.467, 0.0, 1.039], [-14.545, 1.348, 1.039], [-8.311, 0.0, 1.039], [-10.389, 1.348, 1.039], [-4.156, 0.0, 1.039], [-6.233, 1.348, 1.039], [0.0, 0.0, 1.039], [-2.078, 1.348, 1.039], [-12.467, 4.554, 3.117], [-8.311, 4.554, 3.117], [-4.156, 4.554, 3.117], [0.0, 4.554, 3.117], [-14.545, 2.951, 3.117], [-10.389, 2.951, 3.117], [-6.233, 2.951, 3.117], [-2.078, 2.951, 3.117], [-12.467, 0.0, 5.194], [-14.545, 1.348, 5.194], [-8.311, 0.0, 5.194], [-10.389, 1.348, 5.194], [-4.156, 0.0, 5.194], [-6.233, 1.348, 5.194], [0.0, 0.0, 5.194], [-2.078, 1.348, 5.194], [-16.609, 4.516, 7.24], [-12.417, 4.559, 7.268], [-8.364, 4.509, 7.26], [-14.499, 3.006, 7.197], [-6.223, 3.043, 7.202], [-2.128, 3.027, 7.219], [-4.176, 4.655, 7.401], [-10.413, 2.862, 7.317], [-16.59, 5.854, 9.276], [-2.026, 1.328, 9.217], [-8.258, 5.834, 9.316], [-14.56, 1.401, 9.268], [-6.306, 1.432, 9.255], [-12.582, 5.759, 9.453], [-10.408, 1.213, 9.4], [-4.183, 6.104, 9.526], [-13.348, 3.702, 11.249], [-10.264, 2.85, 11.449], [-7.211, 2.287, 11.532], [-7.586, 4.934, 11.604], [-16.27, 4.737, 11.634], [-1.55, 2.102, 11.605], [-15.085, 1.117, 11.705], [-4.041, 6.056, 12.081], [-12.656, 0.414, 12.16], [-5.666, 4.69, 13.486], [-16.574, 3.061, 13.618], [-2.713, 4.388, 13.727], [-8.171, 0.401, 13.687], [-5.637, 1.791, 13.729], [-10.92, 1.112, 13.733], [-11.49, 4.159, 13.748], [-15.368, 1.321, 13.739], [-13.648, 2.339, 13.791], [-0.352, 6.023, 13.817], [-4.262, 3.19, 13.806], [-9.853, 5.27, 13.839], [-8.64, 3.498, 13.835], [-14.235, 5.332, 13.966], [-2.961, 1.524, 14.004], [-6.427, 0.307, 14.794], [-0.963, 4.365, 14.864], [-11.954, 2.446, 14.893], [-15.402, 1.35, 15.833], [-4.342, 3.239, 15.87], [-9.845, 5.273, 15.873], [-8.59, 3.478, 15.943], [-4.713, 0.305, 15.99], [-14.166, 5.461, 16.014], [-15.852, 4.33, 16.034], [-6.977, 4.671, 16.006], [-3.073, 1.523, 16.058], [-1.443, 2.737, 16.044], [-10.26, 2.359, 16.044], [-12.512, 0.756, 16.037], [-7.338, 1.72, 16.148], [-1.861, 5.678, 16.212], [-12.92, 3.729, 16.201], [-5.262, 4.613, 17.168], [-16.344, 2.667, 17.182], [-10.796, 0.712, 17.181], [-8.664, 3.561, 18.059], [-3.142, 1.596, 18.112], [-14.211, 5.552, 18.087], [-9.055, 0.637, 18.278], [-3.53, 4.568, 18.308], [-14.62, 2.613, 18.31], [-7.413, 1.805, 18.249], [-1.895, 5.752, 18.315], [-12.975, 3.786, 18.286], [-5.788, 2.992, 18.321], [-0.242, 1.015, 18.313], [-11.322, 4.953, 18.295], [-6.164, 5.966, 18.492], [-0.652, 3.994, 18.525], [-11.731, 2.032, 18.502], [-4.059, 2.937, 19.458], [-15.144, 0.972, 19.446], [-9.59, 4.898, 19.408], [-7.489, 1.861, 20.35], [-1.91, 5.821, 20.399], [-13.002, 3.85, 20.36], [-7.858, 4.832, 20.518], [-2.335, 2.889, 20.599], [-13.42, 0.923, 20.565], [-6.24, 6.032, 20.599], [-0.686, 4.054, 20.618], [-11.768, 2.083, 20.568], [-4.593, 1.291, 20.587], [-15.655, 5.209, 20.566], [-10.128, 3.268, 20.549], [-4.989, 4.277, 20.787], [-16.087, 2.28, 20.821], [-10.512, 0.341, 20.762], [-2.848, 1.224, 21.725], [-13.928, 5.17, 21.696], [-8.399, 3.217, 21.665]]}, "structure_relaxed_in_r2scan": {"lattice_angstrom": [[0.0, 5.901, 0.0], [-16.622, 0.0, 0.0], [-5.521, -2.482, 39.071]], "species": ["Ti", "Ti", "Ti", "Ti", "Ti", "Ti", "Ti", "N", "Ti", "N", "N", "Ti", "Ti", "Ti", "Ti", "N", "N", "N", "Ti", "Ti", "Ti", "N", "Ti", "N", "Al", "N", "Ti", "Ti", "Ti", "Ti", "Ti", "Ti", "Ti", "As", "As", "As", "As", "Al", "In", "As", "As", "Al", "Al", "In", "As", "As", "In", "In", "As", "As", "In", "Al", "Al", "Al", "Al", "As", "As", "As", "As", "As", "As", "As", "As", "In", "In", "In", "In", "Al", "As", "Al", "As", "Al", "As", "Al", "As", "As", "As", "As", "As", "In", "In", "In", "In", "Al", "As", "Al", "As", "Al", "As", "Al", "As", "As", "As", "As", "As", "In", "In", "In", "In", "Al", "As", "Al", "As", "Al", "As", "Al", "As", "As", "As", "As", "In", "In", "In", "As", "In", "Al", "As", "Al", "As", "As", "Al", "As", "Al", "In", "In", "In", "As", "As", "In", "Ti", "As", "As", "Ti", "Ti", "Ti", "Ti", "Ti", "Ti", "Ti", "N", "Ti", "Ti", "N", "N", "Ti", "Ti", "Ti", "N", "N", "N", "Ti", "Ti", "Ti", "N", "Ti", "N", "Ti", "Ti", "N", "Ti", "Ti", "Ti", "Ti", "Ti", "Ti", "N", "N", "N", "Ti", "Ti", "Ti", "Ti", "Ti", "Ti", "N", "N", "N", "Ti", "Ti", "Ti", "Ti", "Ti", "Ti", "N", "N", "N", "Ti", "Ti", "Ti", "Ti", "Ti", "Ti", "N", "N", "N", "Ti", "Ti", "Ti", "Ti", "Ti", "Ti", "N", "N", "N"], "cartesian_positions_angstrom": [[-6.304, 4.68, -16.418], [-0.808, 2.699, -16.38], [-11.839, 0.744, -16.359], [-1.23, 5.683, -16.225], [-14.494, 2.001, -16.271], [-8.938, 5.973, -16.25], [-6.792, 1.735, -16.198], [-5.13, 2.91, -16.221], [-3.478, 4.108, -16.248], [-16.215, 0.949, -16.216], [-10.652, 4.872, -16.193], [-12.332, 3.703, -16.135], [-15.014, 5.018, -16.08], [-3.877, 1.167, -16.078], [-9.461, 3.061, -16.057], [-7.233, 5.969, -15.055], [-1.841, 4.096, -15.038], [-12.872, 2.027, -14.984], [-5.34, 2.822, -14.142], [-16.192, 0.964, -14.164], [-10.447, 5.016, -14.144], [-3.907, 1.258, -14.092], [-7.827, 4.305, -14.072], [-15.066, 5.021, -14.05], [-0.131, 4.093, -14.056], [-9.396, 3.142, -14.013], [-13.411, 0.24, -14.037], [-5.485, 5.936, -13.922], [-11.16, 2.176, -13.852], [-14.206, 3.194, -13.793], [-2.457, 2.631, -13.809], [-8.293, 1.382, -13.768], [-2.486, 5.703, -13.756], [-12.242, 4.138, -12.679], [-4.081, 4.187, -12.57], [-14.575, 1.423, -11.833], [-6.358, 1.624, -11.813], [-8.237, 5.701, -11.545], [-0.28, 5.59, -11.574], [-10.238, 1.308, -11.534], [-2.2, 1.508, -11.461], [-12.376, 6.065, -11.267], [-4.268, 0.252, -11.132], [-14.484, 2.868, -9.52], [-8.266, 4.579, -9.367], [-12.475, 4.577, -9.292], [-6.238, 2.946, -9.446], [-10.353, 2.989, -9.478], [-16.578, 4.435, -9.271], [-4.201, 4.598, -9.221], [-2.114, 2.99, -9.292], [-8.32, 5.925, -7.272], [-16.592, 5.901, -7.272], [-12.455, 5.914, -7.236], [-4.18, 5.937, -7.195], [-14.526, 1.363, -7.331], [-10.388, 1.391, -7.333], [-6.245, 1.379, -7.316], [-2.076, 1.327, -7.269], [-12.467, 4.554, -5.194], [-8.311, 4.554, -5.194], [-4.156, 4.554, -5.194], [0.0, 4.554, -5.194], [-14.545, 2.951, -5.194], [-10.389, 2.951, -5.194], [-6.233, 2.951, -5.194], [-2.078, 2.951, -5.194], [-12.467, 0.0, -3.117], [-14.545, 1.348, -3.117], [-8.311, 0.0, -3.117], [-10.389, 1.348, -3.117], [-4.156, 0.0, -3.117], [-6.233, 1.348, -3.117], [0.0, 0.0, -3.117], [-2.078, 1.348, -3.117], [-12.467, 4.554, -1.039], [-8.311, 4.554, -1.039], [-4.156, 4.554, -1.039], [0.0, 4.554, -1.039], [-14.545, 2.951, -1.039], [-10.389, 2.951, -1.039], [-6.233, 2.951, -1.039], [-2.078, 2.951, -1.039], [-12.467, 0.0, 1.039], [-14.545, 1.348, 1.039], [-8.311, 0.0, 1.039], [-10.389, 1.348, 1.039], [-4.156, 0.0, 1.039], [-6.233, 1.348, 1.039], [0.0, 0.0, 1.039], [-2.078, 1.348, 1.039], [-12.467, 4.554, 3.117], [-8.311, 4.554, 3.117], [-4.156, 4.554, 3.117], [0.0, 4.554, 3.117], [-14.545, 2.951, 3.117], [-10.389, 2.951, 3.117], [-6.233, 2.951, 3.117], [-2.078, 2.951, 3.117], [-12.467, 0.0, 5.194], [-14.545, 1.348, 5.194], [-8.311, 0.0, 5.194], [-10.389, 1.348, 5.194], [-4.156, 0.0, 5.194], [-6.233, 1.348, 5.194], [0.0, 0.0, 5.194], [-2.078, 1.348, 5.194], [-16.61, 4.514, 7.214], [-12.424, 4.568, 7.263], [-8.371, 4.508, 7.256], [-14.494, 3.009, 7.197], [-6.226, 3.047, 7.22], [-2.122, 3.029, 7.223], [-4.169, 4.662, 7.402], [-10.427, 2.861, 7.333], [-16.598, 5.845, 9.258], [-2.01, 1.336, 9.202], [-8.266, 5.844, 9.329], [-14.581, 1.411, 9.243], [-6.322, 1.434, 9.259], [-12.629, 5.75, 9.481], [-10.436, 1.191, 9.378], [-4.181, 6.145, 9.531], [-13.356, 3.669, 11.24], [-10.23, 2.776, 11.482], [-7.195, 2.274, 11.572], [-7.578, 4.938, 11.6], [-16.253, 4.749, 11.573], [-1.516, 2.149, 11.602], [-15.094, 1.105, 11.703], [-3.998, 6.073, 12.058], [-12.63, 0.402, 12.164], [-5.595, 4.756, 13.455], [-16.514, 3.032, 13.588], [-2.666, 4.34, 13.73], [-8.156, 0.38, 13.726], [-5.651, 1.869, 13.815], [-10.903, 1.082, 13.749], [-11.463, 4.143, 13.783], [-15.335, 1.287, 13.727], [-13.61, 2.324, 13.821], [-0.336, 6.002, 13.814], [-4.25, 3.211, 13.804], [-9.838, 5.242, 13.86], [-8.634, 3.463, 13.847], [-14.208, 5.33, 13.972], [-2.958, 1.5, 14.006], [-6.413, 0.292, 14.797], [-0.921, 4.347, 14.84], [-11.933, 2.436, 14.9], [-15.369, 1.345, 15.83], [-4.266, 3.26, 15.869], [-9.801, 5.279, 15.892], [-8.584, 3.472, 15.973], [-4.724, 0.346, 16.005], [-14.143, 5.454, 16.027], [-15.838, 4.331, 16.03], [-6.934, 4.614, 15.968], [-3.034, 1.5, 16.056], [-1.408, 2.714, 16.004], [-10.267, 2.383, 16.066], [-12.478, 0.733, 16.023], [-7.39, 1.685, 16.145], [-1.842, 5.642, 16.207], [-12.932, 3.714, 16.222], [-5.246, 4.602, 17.154], [-16.328, 2.664, 17.169], [-10.793, 0.714, 17.194], [-8.618, 3.588, 18.083], [-3.092, 1.604, 18.112], [-14.185, 5.564, 18.101], [-9.091, 0.668, 18.328], [-3.556, 4.582, 18.336], [-14.648, 2.638, 18.34], [-7.423, 1.8, 18.257], [-1.888, 5.743, 18.303], [-12.984, 3.791, 18.301], [-5.754, 2.936, 18.269], [-0.221, 0.992, 18.283], [-11.308, 4.937, 18.288], [-6.219, 5.92, 18.482], [-0.681, 3.969, 18.499], [-11.777, 2.02, 18.501], [-4.07, 2.927, 19.441], [-15.164, 0.969, 19.443], [-9.61, 4.905, 19.426], [-7.463, 1.898, 20.355], [-1.912, 5.832, 20.389], [-13.006, 3.873, 20.371], [-7.922, 4.883, 20.576], [-2.381, 2.905, 20.607], [-13.473, 0.953, 20.596], [-6.269, 6.038, 20.594], [-0.714, 4.052, 20.602], [-11.793, 2.094, 20.575], [-4.591, 1.262, 20.538], [-15.674, 5.201, 20.538], [-10.127, 3.243, 20.521], [-5.056, 4.256, 20.766], [-16.149, 2.278, 20.791], [-10.599, 0.325, 20.767], [-2.891, 1.229, 21.714], [-13.984, 5.174, 21.696], [-8.442, 3.216, 21.675]]}}], "notes_on_the_results": {"notes": ["in cell 1 the two interfaces together are rich in the semiconductor's anions, as the search could choose among a face's endings and add atoms; a real contact with fewer to draw on could have another barrier", "the search could add or remove atoms at the chemical potentials given, as if from a reservoir, and the interface energy includes what that gained; had the two crystals been their only source, with pure elements left over or the alloy's proportions shifted, the same cells would give 1.89 J/m², or less if those elements reacted in turn"]}, "run_times": ["structure search with the learned potential PET-MAD, 3 runs (204 to 224 atoms): 1,001 to 1,813 s each on 16 vCPUs (AMD EPYC).", "r²SCAN relaxation in our DFT code, 2 runs (204 to 205 atoms): 261 to 769 s each on 16 vCPUs (AMD EPYC).", "r²SCAN single point in our DFT code (205 atoms): 286 s on 60 vCPUs (AMD EPYC).", "r²SCAN single point in our DFT code (204 atoms): 142 s on 60 vCPUs (AMD EPYC)."]}